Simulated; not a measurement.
{"formula": "Hg3Se2Cl2", "space_group": "I2_13", "property": "effective masses", "method": {"name": "r²SCAN+rVV10 without spin–orbit coupling or phonons, as the bare bands' conductivity masses, averaged over each edge's carriers at 300 K", "program": "The DFT code and BoltzTraP2 26.3.1", "known_error": "In our tests against HSE06 with spin–orbit coupling, r²SCAN's mean masses were 8% off for the electrons of 12 semiconductors and 13% off for the holes of nine, which were mostly too light."}, "notes": ["The distance to the next band is the least at one k-point, among the states within 0.1 eV of the edge.", "Spin–orbit coupling on its heavy atoms can change the masses markedly.", "The remaining notes are on the crystal's structure and ground state.", "The gap in r²SCAN+rVV10 is typically 20 to 30% too narrow, by our tests."], "values": {"electron_mass_mₑ": 0.32, "electron_density_of_states_mass_mₑ": 0.31, "effective_density_of_conduction_states_at_300_K_per_cm3": 4.3e+18, "conduction_bottom_at": "Γ", "distance_to_the_next_conduction_band_eV": 0.59, "hole_mass_mₑ": 2.0, "hole_density_of_states_mass_mₑ": 8.5, "effective_density_of_valence_states_at_300_K_per_cm3": 6.2e+20, "valence_top_at": "N", "distance_to_the_next_valence_band_eV": 0.0}, "structure": {"cell": {"a": 9.058}, "sites": [["Hg", "12b", 0.3084, 0, 0.25], ["Se", "8a", 0.2768, 0.2768, 0.2768], ["Cl", "8a", 0.0189, 0.0189, 0.0189]], "relaxed_in": "r²SCAN+rVV10", "starting_structure": "a measured one from the Crystallography Open Database"}, "ground_state": {"method": "r²SCAN+rVV10", "program": "dft", "energy_above_hull_meV_per_atom": 0, "magnetic_order": "none"}, "run_times": {"this_property": ["r²SCAN+rVV10 single point with band energies, 2 runs (14 atoms, 3×3×3 k-mesh): 11 s (bands at 1 k-point) and 14 s (bands at 18 k-points) on 4 vCPUs (AMD EPYC).", "r²SCAN+rVV10 single point with band energies, 5 runs (14 atoms, 3×3×3 k-mesh): from 11 s (bands at 39 k-points) to 48 s (bands at 320 k-points) on 16 vCPUs (AMD EPYC), summing to 2.8 min.", "BoltzTraP2, band interpolation and Boltzmann transport (14 atoms, 9 bands, 399 irreducible k-points): 11 s on 4 vCPUs (Intel Xeon).", "Together these used 46 vCPU-minutes."]}}